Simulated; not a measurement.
{"formula": "C15H17N3OS", "space_group": "P-1", "property": "band gap", "method": {"name": "HSE06, without phonons or spin–orbit coupling, but for the values that name the coupling", "program": "dft", "known_error": ""}, "notes": ["Coordinates of k are in the reciprocal axes of the conventional cell."], "values": {"band_gap_eV": 3.39, "gap_type": "indirect, but nearly direct", "valence_top_at": "zone-boundary point k = (0, 0.5, 0)", "conduction_bottom_at": "zone-boundary point k = (0.5, 0.5, 0.5)", "least_direct_gap_eV": 3.4, "least_direct_gap_at": "zone-boundary point k = (0.5, 0.5, 0.5)", "band_gap_with_spin_orbit_eV": 3.39}, "structure": {"cell": {"a": 5.576, "b": 9.771, "c": 12.614, "alpha": 86.18, "beta": 85.51, "gamma": 83.59}, "sites": [["C", "2i", 0.03, 0.158, 0.0687], ["C", "2i", 0.0096, 0.7268, 0.0093], ["C", "2i", 0.072, 0.4185, 0.863], ["C", "2i", 0.102, 0.9295, 0.2147], ["C", "2i", 0.123, 0.9915, 0.7863], ["C", "2i", 0.1613, 0.3955, 0.2346], ["C", "2i", 0.1579, 0.8795, 0.8584], ["C", "2i", 0.1642, 0.2694, 0.4198], ["C", "2i", 0.2269, 0.6485, 0.0267], ["C", "2i", 0.2468, 0.2712, 0.3011], ["C", "2i", 0.2465, 0.1279, 0.4709], ["C", "2i", 0.2547, 0.0803, 0.0729], ["C", "2i", 0.2926, 0.967, 0.1447], ["C", "2i", 0.264, 0.3828, 0.4748], ["C", "2i", 0.3529, 0.7463, 0.2958], ["H", "2i", 0.0348, 0.7149, 0.5721], ["H", "2i", 0.1795, 0.0453, 0.431], ["H", "2i", 0.1877, 0.1814, 0.2671], ["H", "2i", 0.1828, 0.1204, 0.5549], ["H", "2i", 0.2116, 0.3778, 0.5601], ["H", "2i", 0.1989, 0.4852, 0.4419], ["H", "2i", 0.2696, 1.0201, 0.7306], ["H", "2i", 0.3342, 0.8204, 0.8585], ["H", "2i", 0.3283, 0.6596, 0.3527], ["H", "2i", 0.4026, 0.1092, 0.0184], ["H", "2i", 0.409, 0.6501, 0.9915], ["H", "2i", 0.4318, 0.7088, 0.2197], ["H", "2i", 0.4444, 0.1112, 0.4652], ["H", "2i", 0.4448, 0.2603, 0.2916], ["H", "2i", 0.4687, 0.9079, 0.1442], ["H", "2i", 0.4749, 0.8124, 0.3263], ["H", "2i", 0.462, 0.3715, 0.4646], ["O", "2i", 0.1186, 0.8186, 0.2861], ["N", "2i", 0.1771, 0.316, 0.9208], ["N", "2i", 0.1705, 0.5561, 0.1086], ["N", "2i", 0.3022, 0.4531, 0.1621], ["S", "2i", 0.1444, 0.5349, 0.7591]], "relaxed_in": "r²SCAN+rVV10", "starting_structure": "a measured one from the Crystallography Open Database"}, "ground_state": {"method": "r²SCAN+rVV10", "program": "dft", "energy_above_hull_meV_per_atom": 213, "band_gap_eV": 2.67, "magnetic_order": "none"}, "notes_on_the_results": {"notes": ["Spin–orbit coupling doesn't change the gap in r²SCAN on this structure, and so is taken not to change HSE06's.", "The remaining notes are on the crystal's structure and ground state.", "Its volume ends 8% smaller than in the measured structure from which it began. The calculation leaves out thermal and zero-point expansion."]}, "run_times": {"this_property": ["HSE06 single point with band energies (74 atoms, 16 k-points, bands at 7 k-points): 81 s on 32 vCPUs (Intel Xeon).", "r²SCAN single point, 2 runs (74 atoms): 9 s (16 k-points) and 23 s (60 k-points) on 16 vCPUs (Intel Xeon).", "r²SCAN single point with band energies, 3 runs (74 atoms, 16 k-points): from 23 s (bands at 15 k-points) to 62 s (bands at 67 k-points) on 16 vCPUs (Intel Xeon), summing to 2.3 min.", "r²SCAN+SOC single point with band energies (74 atoms, 16 k-points, with a search for the band edges over many further k-points): 43 s on 16 vCPUs (Intel Xeon).", "Together these used 99 vCPU-minutes.", "Of these, the runs added for a study of the band edges with spin–orbit coupling (methods run: r²SCAN, r²SCAN+SOC) used 56 vCPU-minutes.", "A calculation may also rest on runs that weren't added for it."]}}